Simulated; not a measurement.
{"formula": "NiPdAuIn", "space_group": "Pmmm", "property": "electric field gradients and quadrupole couplings", "method": {"name": "r²SCAN", "program": "our DFT code", "known_error": "These runs use's own PAW data, which differ from the ground state's."}, "notes": ["The gradients are for atoms at rest. Vzz is the tensor's principal value of largest size. A coupling is the size of eQVzz/h, for the isotope's tabulated quadrupole moment Q (Stone, IAEA, INDC(NDS)-0833, 2021).", "Spin–orbit coupling is left out, which can move the gradients at and beside Au and In. In our tests it moved some heavy elements' by next to nothing, and Bi's in Bi₂Se₃ by over half."], "caution": "Some of these results are doubtful; see the notes after them.", "structure": {"cell": {"a": 3.779, "b": 4.017, "c": 4.098}, "sites": [["Ni", "1a", 0, 0, 0], ["Pd", "1g", 0, 0.5, 0.5], ["Au", "1f", 0.5, 0.5, 0], ["In", "1d", 0.5, 0, 0.5]], "relaxed_in": "r²SCAN", "starting_structure": "a calculated one from the Alexandria database"}, "values": {"sites": {"Ni": {"Vzz_1e21_V_per_m2": -3.07, "asymmetry": 0.16, "isotope": "61Ni", "quadrupole_coupling_size_MHz": 12.0, "highest_NQR_line_MHz": 6.04}, "Pd": {"Vzz_1e21_V_per_m2": -6.84, "asymmetry": 0.05, "isotope": "105Pd", "quadrupole_coupling_size_MHz": 109, "highest_NQR_line_MHz": 32.7}, "Au": {"Vzz_1e21_V_per_m2": -13.5, "asymmetry": 0.32, "Vzz_axis": "along a", "isotope": "197Au", "quadrupole_coupling_size_MHz": 178, "highest_NQR_line_MHz": 90.6}, "In": {"Vzz_1e21_V_per_m2": -1.78, "asymmetry": 0.9, "isotope": "115In", "quadrupole_coupling_size_MHz": 33.2, "highest_NQR_line_MHz": 5.16}}}, "ground_state": {"method": "r²SCAN", "program": "our DFT code", "energy_above_hull_meV_per_atom": 51, "magnetic_order": "none"}, "notes_on_the_results": {"notes": ["By Löwdin's projections in our DFT code, Au's d orbitals hold 9.66 electrons, and dxy + dx²−y² − (dxz + dyz)/2 − dz² is −0.03, with z along the axis of Vzz. These counts move charge from anions to cations, so they compare only between sites with like neighbours, and to about 0.03 electron. A positive imbalance makes Vzz more positive, but uneven p orbitals, which aren't counted, often outweigh it.", "The gradient at Pd is what is left of large parts that cancel. In our repeats of gradients over 0.3 × 10²¹ V/m² that passed our other checks, our DFT code's and VASP's sizes differed by over a quarter at 3 of 36 sites of Pd.", "The gradient at Au is less sure than the known error says. Those of linear gold(I) were 11 to 38% too small, and those of square-planar gold(III) up to 1.9 mm/s off, most of all where the measured one is near zero.", "The gradient at Ni is less sure than the known error says. In our repeats of gradients over 0.3 × 10²¹ V/m² that passed our other checks, our DFT code's and VASP's sizes differed by over a quarter at 17 of 48 sites of Ni, against 4% of the sites of most other elements.", "At Ni, Pd and In, a coarser mesh of k-points may change the gradient by up to a quarter, or by 0.04 × 10²¹ V/m² where it is small.", "Where the asymmetry is near 1, Vzz's sign and axis say little."]}, "run_times": {"this_property": ["Our DFT code, r²SCAN single point with electric field gradients (4 atoms, 15,960 k-points): 4.0 min on 4 vCPUs (Intel Xeon).", "Our DFT code, r²SCAN single point with electric field gradients on a coarser k-mesh as a check (4 atoms, 6,240 k-points): 83 s on 4 vCPUs (Intel Xeon).", "Our DFT code, r²SCAN single point (4 atoms, 3,360 k-points): 42 s on 4 vCPUs (AMD EPYC).", "Together these used 24 vCPU-minutes."]}}